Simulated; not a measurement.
{"formula": "PbCuAsS3", "space_group": "Pmn2_1", "property": "relaxed structure and ground state", "method": {"name": "optB88-vdW", "program": "VASP 6.6.1", "in_general": "The crystal is relaxed with density functional theory in VASP, a plane-wave PAW code, using optB88-vdW, a nonlocal van der Waals functional, with spin. DFT starts from a learned potential's guess (PET-MAD or PET-OMat) where that lies near the starting structure, and from the starting structure too where the guess goes far. A few collinear magnetic orders are tried wherever a moment survives, and the relaxation keeps the starting symmetry unless such an order lowers it. All this is at 0 K, for perfectly ordered crystals, without zero-point energy, spin–orbit coupling or a Hubbard U. VASP gives the energies, forces and stresses, and our own optimiser moves the atoms and the cell, with the stress corrected for the finite cutoff.", "caveats": ["Spin–orbit coupling, which is left out, may narrow or close this gap. In our tests on 186 insulators with lead, pooled over methods from PBE and r²SCAN to hybrids and G₀W₀, it took 0.3 eV off the gap in the median, and up to 1.4."]}, "values": {"volume_Å3_per_atom": 23.14, "density_g_per_cm3": 5.29, "formation_energy_eV_per_atom": -0.369, "band_gap_eV": 0.77, "least_direct_gap_eV": 0.77, "magnetic_order": "none"}, "structure": {"cell": {"a": 7.706, "b": 8.147, "c": 8.844}, "sites": [["Pb", "2a", 0, 0.0548, 0], ["Pb", "2a", 0, 0.4208, 0.3079], ["Cu", "4b", 0.2393, 0.224, 0.738], ["As", "2a", 0, 0.0028, 0.4684], ["As", "2a", 0, 0.5652, 0.8839], ["S", "2a", 0, 0.2514, 0.5899], ["S", "2a", 0, 0.7208, 0.1051], ["S", "4b", 0.2249, 0.0572, 0.3022], ["S", "4b", 0.229, 0.3941, 0.9502]], "relaxed_in": "optB88-vdW", "starting_structure": "a measured one from the Crystallography Open Database", "before_relaxation": {"space_group": "Pmn2_1", "cell": {"a": 7.634, "b": 8.076, "c": 8.737}, "sites": [["Pb", "2a", 0, 0.0537, 0], ["Pb", "2a", 0, 0.421, 0.3134], ["Cu", "4b", 0.2411, 0.2257, 0.7348], ["As", "2a", 0, 0.0041, 0.4646], ["As", "2a", 0, 0.5632, 0.8809], ["S", "2a", 0, 0.2515, 0.5863], ["S", "2a", 0, 0.722, 0.0997], ["S", "4b", 0.2247, 0.0587, 0.3013], ["S", "4b", 0.2294, 0.3958, 0.9507]]}}, "measured": ["Measured at an unlisted temperature: a = 7.634 Å, b = 8.076 Å and c = 8.737 Å (Edenharter et al., Zeitschrift für Kristallographie 131, 397, 1970; COD 9008199). The relaxed volume is 3.1% larger. In the measured cell, the relaxed fractional coordinates put every atom within 0.07 Å of its measured place."], "notes_on_the_results": {"notes": ["Relaxed PbCuAsS₃: space group Pmn2_1, 24 atoms in the primitive cell, 23.14 Å³ per atom, 5.29 g/cm³", "Neighbours: Pb1 has 7 S at 2.88 to 3.31 Å and 2 Cu at 3.27 Å [1 more S at 3.97 Å]. Pb2 has 4 S (1 at 2.85, 2 at 2.87 and 1 at 3.03 Å) [PbS₄, all to one side, with angles of 81, 83, 94 and 155°; 2 more S at 3.43 Å]. Cu has 4 S at 2.27 to 2.38 Å and 1 Pb at 3.27 Å [CuS₄ tetrahedron, angles 102 to 113°]. As1 and As2 have 3 S at 2.29 to 2.33 Å [AsS₃ trigonal pyramid]. S1 has 2 Cu at 2.27 Å, 1 As at 2.29 Å and 1 Pb at 2.85 Å. S2 has 1 As at 2.33 Å, 2 Cu at 2.37 Å and 2 Pb at 2.88 and 3.03 Å. S3 has 1 As at 2.32 Å, 1 Cu at 2.38 Å (As–S–Cu 93°) and 2 Pb at 2.90 and 3.19 Å. S4 has 1 As at 2.32 Å, 1 Cu at 2.33 Å (As–S–Cu 100°) and 2 Pb at 2.87 and 3.31 Å. The shortest Cu–Cu distance is 3.69 Å.", "Formation energy: −0.369 eV per atom, from fcc Pb (space group Fm-3m), fcc Cu (space group Fm-3m), grey As (space group R-3m) and orthorhombic S₈ (space group Fddd).", "Magnetism: no moments survive from a start with parallel spins.", "Band gap (optB88-vdW): 0.77 eV, direct, at Γ. The conduction bands are as low at a point near k = (0, 0.14, 0), to within 0.01 eV. Spin–orbit coupling, which is left out, may narrow or close this gap. In our tests on 186 insulators with lead, pooled over methods from PBE and r²SCAN to hybrids and G₀W₀, it took 0.3 eV off the gap in the median, and up to 1.4. Here k is in the reciprocal axes of the conventional cell."]}, "run_times": {"this_calculation": ["The learned potential PET-MAD, first guess at the structure, which DFT may not use (24 atoms): 19 s on 4 vCPUs (AMD EPYC).", "VASP, optB88-vdW single point, 3 runs (24 atoms): from 89 s (8 k-points, spin-polarised, light settings) to 3.4 min (64 k-points) on 32 vCPUs (Intel Xeon), summing to 6.9 min.", "The learned potential PET-OMat, finite-difference Hessian to precondition DFT's relaxation (24 atoms): 11 s on 4 vCPUs (Intel Xeon).", "VASP, optB88-vdW relaxation (24 atoms, 3×3×3 k-mesh, 4 steps): 5.7 min on 32 vCPUs (Intel Xeon).", "VASP, optB88-vdW single point with band energies (24 atoms, 36 k-points, bands at 91 k-points): 8.4 min on 32 vCPUs (Intel Xeon).", "Together these used 11 vCPU-hours."]}}